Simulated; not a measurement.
{"formula": "BaSiO3", "space_group": "R-3m", "property": "point defect", "of": {"defect": "interstitial O"}, "method": {"name": "r²SCAN supercell at one k-point, searched from several starting structures in PBEsol, relaxed in VASP, given its energies by single points in our DFT code, corrected for its size, and set against HSE06's band edges", "program": "VASP 6.6.1 for the supercells' structures, with our DFT code for their energies, our DFT code for the band edges and the permittivity, and pydefect 0.10.1 for the correction", "known_error": "This sort of defect wasn't checked systematically, but donors' levels deeper than 0.1 eV were 0.4 eV from measured ones on average, and anion vacancies' 0.6 eV; formation energies were 0.5 eV off for Schottky and Frenkel pairs, nearly all in halides, and a like calculation of neutral oxygen vacancies was 0.8 eV off. All those tests but the oxygen vacancies' had VASP's energies for the supercells, and not our DFT code's. The cells weren't relaxed again in our DFT code, which would usually change the energies only slightly."}, "notes": ["Charges from 0 to −2 were calculated, in a supercell of 90 atoms whose images lie 10.8 Å apart. There, at one mean-value k-point, away from Γ, VASP relaxed nine defect structures with PBEsol, and then, with r²SCAN, the best at each charge that the defect held. A relaxation stops, often at its first step in the second functional, once it is predicted to gain under 4 meV more in the first or 8 meV in the second, and that gain is counted. One that runs out of steps may have up to 50 meV left. The size correction (after Kumagai and Oba) uses a static permittivity of 17 to 27 by axis.", "Only its likeliest places were calculated, so a lower one may have been missed. Only the nearest neighbours are listed, so longer bonds may be left out. HSE06 often makes so wide a gap too narrow, by a few tenths of an eV or, in the widest, by over 2 eV, so levels may lie further from one edge or both than is given, and one just inside the true gap may be missed. The edges' error also passes into the formation energies of charged states, and of those with a shallow or localised carrier.", "The remaining notes are on the crystal's structure and ground state.", "A real form can lie above another if it is made at high pressure or temperature. DFT can also misrank two forms, as r²SCAN puts rutile above anatase, and hcp Co above bcc.", "The gap in r²SCAN is typically 20 to 30% too narrow, by our tests."], "caution": "Some of these results are doubtful; see the notes after them.", "structure": {"cell": {"a": 5.552, "c": 19.967}, "sites": [["Ba", "3a", 0, 0, 0], ["Ba", "6c", 0, 0, 0.2135], ["Si", "3b", 0, 0, 0.5], ["Si", "6c", 0, 0, 0.3806], ["O", "9e", 0.5, 0, 0], ["O", "18h", 0.1413, 0.8587, 0.5583]], "relaxed_in": "r²SCAN", "starting_structure": "a calculated one from the Materials Project"}, "values": {"host_band_gap_eV": 5.31, "stable_charges": [0, -2], "further_charges_may_be_stable": true, "transition_levels": [{"charges": "0/-2", "above_valence_band_eV": 2.39, "below_conduction_band_eV": 2.92}], "formation_energy_with_fermi_level_at_valence_band_top_eV": {"0": 1.75, "-2": 6.53}, "formation_energy_with_fermi_level_in_mid_gap_eV": 1.21, "growth_for_these_energies": {"favours_the_defect": "most", "chemical_potentials_from_elements_at_0_K_eV": {"O": -1.1}, "in_equilibrium_with": ["the phases into which the crystal would decompose, in its place", "O₂ gas at 1000 K and 1 bar"]}, "opposite_growth": {"chemical_potentials_from_elements_at_0_K_eV": {"O": -4.69}, "in_equilibrium_with": ["the phases into which the crystal would decompose, in its place", "elemental Si", "solid Ba₂SiO₄ from the Materials Project", "solid Ba₂Si₃O₈ from the Materials Project"], "adds_to_formation_energy_eV": 3.59}}, "ground_state": {"method": "r²SCAN", "program": "our DFT code", "energy_above_hull_meV_per_atom": 256, "magnetic_order": "none"}, "notes_on_the_results": {"notes": ["Aligned by the mean electrostatic potential, HSE06's valence-band top lies 0.88 eV below r²SCAN's, and its conduction-band bottom 0.17 eV above r²SCAN's, whose gap is 4.26 eV with the supercell's settings. Unless it is said below, a deep level stays put while those edges move, so its depth changes by that edge's shift.", "The formation energies and levels are from single points in our DFT code with r²SCAN, at the same k-point, on the structures that VASP relaxed: the perfect cell's and the defect's at charges of 0, −1 and −2, and also as the trapped hole distorts it. The elements' energies are our DFT code's too, as the chemical potentials are. The structures, the spins, the orbitals that decide which states count and the relaxation that follows a capture are VASP's. So are r²SCAN's own gap and band edges above.", "The level (0/−2) takes more than one electron at once (negative U), and there the charge −1 lies 0.13 eV higher with its hole self-trapped (and its self-interaction taken out).", "At a charge of −2, it has 1 Si at 1.54 Å, and 2 O atoms have moved 0.8 to 0.9 Å away from it. At a charge of 0, it has 1 O at 1.44 Å and 1 Si at 1.73 Å, and one O atom has moved 0.7 Å away from it.", "These energies put the crystal 236 meV per atom above its competing phases of other formulas, so it is taken as level with them, which narrows the chemical potentials' range or fixes them. From its element at 0 K, whatever else that would form, it costs 1.10 eV less.", "The following capture's numbers are only for information, and aren't settled, since one of its two states is never stable. At a charge of −1 the defect can capture an electron from the conduction-band bottom, which frees 3.06 eV. The atoms then move, by 8.1 amu^½ Å in mass-weighted distance, and give 2.12 eV to phonons, so the emission peaks at 0.93 eV. Of that relaxation, 0.49 eV is the correction for the cell's size, mostly for the ions' polarisation beyond it. The motion and its forces are only those within the cell. By the forces that set off that motion, the phonons' mean energy is 79 meV, and so the Huang–Rhys factor is 27. That makes the band 0.96 eV wide at half its height in the cold, and 1.01 eV at 300 K. The two states' parabolas cross 0.10 eV up, which is the classical barrier to capture without light. Any error in HSE06's gap passes into these energies. This capture is at the level (−1/−2), 2.25 eV above the valence-band top and 3.06 eV below the conduction-band bottom. That isn't among the levels above, since the state at a charge of −1 misses being stable by 0.13 eV where it comes nearest. In that state the hole traps itself. It is shared by two O, which close from 2.36 to 1.91 Å and hold 40% of its orbital each. A bond forms between one O and one Si, which close from 2.50 to 1.88 Å.", "No run was made at a positive charge, since the search stops where PBEsol shows no level of the defect's own for more holes, so such a state isn't ruled out.", "With the Fermi level at the valence-band top, the formation energy is 4.27 eV at a charge of −1. By these runs that charge is never stable.", "O₂ is taken as no richer than at 1000 K and 1 bar, and all else is at 0 K. With the Fermi level less than 2.05 eV below the conduction-band bottom its energy is below zero, so it would form until it had pushed the Fermi level back. No growth is in equilibrium with so unstable a crystal. Its own atoms' chemical potentials are on average 0.24 eV higher than those that are used, and one element's may be many times that, which would shift the formation energies, but not the levels.", "The remaining notes are on the crystal's structure and ground state.", "The crystal lies 256 meV per atom above another structure of this formula, one from the Materials Project in space group C2/c."]}, "run_times": {"this_property": ["Our DFT code, r²SCAN single point (15 atoms, 4×4×4 k-mesh): 9 s on 4 vCPUs (AMD EPYC).", "Our DFT code, HSE06 single point with band energies (15 atoms, 36 k-points, bands at 1 k-point): 25 s on 16 vCPUs (AMD EPYC).", "Our DFT code, r²SCAN single point with band energies (15 atoms, 128 k-points, bands at 4 k-points): 8 s on 4 vCPUs (AMD EPYC).", "Our DFT code, r²SCAN DFPT Γ-point phonons, permittivity and Born charges with their ground state (15 atoms, 4×4×4 k-mesh, further k-points of its own for the field's response): 27 s on 16 vCPUs (AMD EPYC).", "pydefect, finite-size charge corrections, 16 runs: 2 to 5 s each on 4 vCPUs, summing to 43 s.", "Our DFT code, r²SCAN single point, 5 runs (1 k-point): from 27 s (91 atoms) to 3.0 min (91 atoms, spin-polarised, charged cell) on 4 vCPUs (Intel Xeon), summing to 5.9 min.", "Our DFT code, r²SCAN single point with band energies (15 atoms, 128 k-points, bands at 16 k-points): 21 s on 4 vCPUs (Intel Xeon).", "Its runs, timed or not, include those on the perfect crystal, and any on an element, but not those behind its hull of competing phases."]}}